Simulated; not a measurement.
{"formula": "HfSnO3", "space_group": "R-3", "property": "lattice thermal conductivity", "of": {"temperature_K": 600}, "method": {"name": "the phonons' Boltzmann equation with three-phonon, four-phonon and isotope scattering, and wave-like tunnelling between branches, on forces from r²SCAN+rVV10", "program": "The DFT code, phono3py 4.13 and FourPhonon 1.3, with our own scripts for the force constants", "known_error": "In our test of r²SCAN+rVV10 near 300 K on 14 crystals of layers or chains, and none of molecules, it was typically a factor of 1.4 from the measured value, and mostly too high."}, "notes": ["The crystal is taken as perfectly ordered, and any mixing of its elements on one kind of site, as in a solid solution, would usually lower the conductivity, and greatly if their masses differ widely.", "The conductivity is a mean over directions, for the perfect lattice as it is at 0 K, whether or not that survives to this temperature.", "The force constants were fitted to the forces in 142 randomly displaced supercells, with Born charges found by perturbation theory with r²SCAN.", "The strongest bonds set the cubic forces' share, which says little of a loosely held atom.", "The carriers' medians are weighted by the heat that each mode carries, and that of the free path needn't be the product of the other two. These medians follow whichever modes still carry the heat, so more scattering can raise them.", "Branches are counted from the lowest at each wavevector.", "The phonons' mesh has 1,089 wavevectors, and a listed mode's share of the heat is that of all its equivalent wavevectors together. The modes nearest Γ also stand for the longer waves that the mesh misses, so their shares, and those of the lowest frequencies, depend on the mesh.", "Tunnelling between branches is in the conductivity, and is left out of the shares of the heat and of the medians.", "Wavevectors q are in the reciprocal axes of the conventional cell.", "The values leave out spin–orbit coupling.", "The remaining notes are on the crystal's structure and ground state.", "The gap in r²SCAN+rVV10 is typically 20 to 30% too narrow, by our tests."], "caution": "Some of these results are doubtful; see the notes after them.", "structure": {"cell": {"a": 5.376, "c": 20.384}, "sites": [["Hf", "6c", 0, 0, 0.1674], ["Sn", "6c", 0, 0, 0.3921], ["O", "18f", 0.0014, 0.3442, 0.5539]], "relaxed_in": "r²SCAN+rVV10", "starting_structure": "a calculated one from the Materials Project"}, "values": {"conductivity_W_per_m_K": 5.7, "conductivity_by_axis_W_per_m_K": null, "isotopically_pure_conductivity_W_per_m_K": 5.7, "conductivity_in_100_nm_grains_W_per_m_K": 3.2, "frequency_below_which_heat_is_carried_in_100_nm_grains_cm-1": {"50%": 48, "90%": 119}, "percent_of_heat_by_the_lowest_three_branches_in_100_nm_grains": 78, "lattice_thermal_diffusivity_mm2_per_s": 2.5, "isochoric_heat_capacity_MJ_per_m3_K": 2.29, "heat_carriers": {"median_free_path_nm": 63, "median_speed_km_per_s": 2.8, "median_lifetime_ps": 28, "percent_of_heat_capacity_that_carries_half_the_heat": 0.68}, "frequency_below_which_heat_is_carried_cm-1": {"50%": 35, "90%": 97}, "percent_of_heat_by_frequency_cm-1": {"0 to 20": 15, "20 to 40": 47, "40 to 60": 15, "60 to 80": 10, "80 to 100": 5, "100 to 120": 3, "120 to 140": 1, "over 140": 4}, "percent_of_heat_by_branch": {"1": 17, "2": 29, "3": 41, "4": 6, "5": 1, "6": 1, "7 to 30": 5}, "modes_that_carry_the_most_heat": [{"branch": 3, "at": "q = (1/11, 0, 0)", "equivalent_wavevectors": 6, "frequency_cm-1": 32, "speed_km_per_s": 4.9, "lifetime_ps": 59, "percent_of_heat": 7.0}, {"branch": 2, "at": "q = (1/11, 0, 0)", "equivalent_wavevectors": 6, "frequency_cm-1": 19, "speed_km_per_s": 2.9, "lifetime_ps": 120, "percent_of_heat": 4.9}, {"branch": 3, "at": "q = (1/11, 0, 1/3)", "equivalent_wavevectors": 6, "frequency_cm-1": 33, "speed_km_per_s": 4.7, "lifetime_ps": 53, "percent_of_heat": 4.8}, {"branch": 3, "at": "q = (0, 1/11, 1/3)", "equivalent_wavevectors": 6, "frequency_cm-1": 33, "speed_km_per_s": 4.7, "lifetime_ps": 44, "percent_of_heat": 4.0}, {"branch": 2, "at": "q = (0, 1/11, 1/3)", "equivalent_wavevectors": 6, "frequency_cm-1": 20, "speed_km_per_s": 2.8, "lifetime_ps": 120, "percent_of_heat": 3.6}, {"branch": 2, "at": "q = (1/11, 0, 1/3)", "equivalent_wavevectors": 6, "frequency_cm-1": 20, "speed_km_per_s": 2.7, "lifetime_ps": 84, "percent_of_heat": 2.6}, {"branch": 3, "at": "q = (1/11, 0, 2/3)", "equivalent_wavevectors": 6, "frequency_cm-1": 35, "speed_km_per_s": 4.3, "lifetime_ps": 40, "percent_of_heat": 2.4}, {"branch": 3, "at": "q = (0, 1/11, 2/3)", "equivalent_wavevectors": 6, "frequency_cm-1": 34, "speed_km_per_s": 4.3, "lifetime_ps": 31, "percent_of_heat": 1.9}], "heat_capacity_weighted_anharmonic_linewidth_percent_of_frequency": 4.3, "cubic_forces_at_classical_thermal_displacements_percent_of_harmonic": 23, "four_phonon_percent_of_heat_carrying_phonons_scattering": 10, "tunnelling_percent_of_conductivity": 5}, "ground_state": {"method": "r²SCAN+rVV10", "program": "dft", "energy_above_hull_meV_per_atom": 149, "magnetic_order": "none"}, "notes_on_the_results": {"notes": ["The values by direction aren't settled, since the mesh of phonons is too coarse for them.", "The conductivity would be 24% higher without four-phonon scattering, and 5% lower in the relaxation-time approximation. The rise without four-phonon scattering is more than those collisions' share suggests, partly since it rests on modes with little other scattering, which are sampled coarsely.", "Our own correction for the longest sound waves, which phono3py's mesh samples poorly, gives 12% of the conductivity.", "The grains' walls are taken to scatter every phonon. The conductivity in grains includes 0.30 W/(m K) of tunnelling, which was calculated again with the walls' scattering added to the modes' widths.", "Tunnelling isn't calculated again for the mean values without four-phonon scattering and with one isotope of each element, but is held at 0.30 W/(m K).", "By the fitted force constants, the lowest optical mode at Γ is 77 cm⁻¹, moving the atoms mostly along c, with 98% of its kinetic energy on Hf; and the lowest mode of the waves that double the cell, at q = (0, 0, 3/2), is 20 cm⁻¹, moving the atoms mostly perpendicular to c, with 53% of its kinetic energy on Hf, 33% on Sn and 14% on O. Under 40 cm⁻¹ the fit can be off by tens of cm⁻¹, and can hide a weak instability. A mode can be low because its atoms are heavy, so these shares needn't show which atom is held most loosely.", "At 600 K its phonons are strongly damped. Heat then also shifts their frequencies, which is left out, and can change the value by a third or more.", "A separate calculation of its harmonic spectrum, by frozen waves, found no imaginary mode at its own wavevectors.", "The remaining notes are on the crystal's structure and ground state.", "Learned potentials relaxed some other structures of this formula and put them higher, and DFT didn't calculate them, so one may still be lower."]}, "run_times": {"this_property": ["Drawing of randomly displaced supercells: 2 s on 4 vCPUs (AMD EPYC).", "r²SCAN+rVV10 single point, 72 runs: from 15 s (30 atoms, 6 k-points) to 29 s (50 atoms, 4 k-points) on 4 vCPUs (AMD EPYC), summing to 26 min.", "r²SCAN+rVV10 single point, 74 runs: from 7 s (40 atoms, 2×2×2 k-mesh) to 17 s (50 atoms, 12 k-points) on 16 vCPUs, summing to 12 min.", "r²SCAN DFPT permittivity and Born charges with their ground state (10 atoms, 81 k-points, further k-points of its own for the field's response): 10 s on 16 vCPUs (AMD EPYC).", "phono3py and FourPhonon, phonon Boltzmann transport with three-phonon scattering and randomly sampled four-phonon processes, after a fit of force constants to given forces (10 atoms, 1,089 three-phonon q-points): 4.0 min on 16 vCPUs (AMD EPYC).", "Together these used 6.2 vCPU-hours."]}}